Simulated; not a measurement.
{"formula": "Tb3YS6", "space_group": "R-3", "property": "effective masses", "method": {"name": "r²SCAN+rVV10 without spin–orbit coupling or phonons, as the bare bands' conductivity masses, averaged over each edge's carriers at 300 K", "program": "Our DFT code and BoltzTraP2 26.3.1", "known_error": "We have no test with 4f electrons in the core, and in our tests against HSE06 with spin–orbit coupling, r²SCAN's mean masses were 8% off for the electrons of 12 semiconductors and 13% off for the holes of nine, which were mostly too light."}, "notes": ["A carrier's mass is the harmonic mean over directions.", "The distance to the next band is the least at one k-point, among the states within 0.1 eV of the edge.", "Real 4f levels, which are left out, can lie within the gap, and then take the place of a band edge.", "Spin–orbit coupling splits a degenerate valence top, and can make the holes' density-of-states mass lighter.", "Coordinates of k are in the reciprocal axes of the conventional cell.", "The remaining notes are on the crystal's structure and ground state.", "Tb is calculated as trivalent, with its 4f electrons held in the core, so their moment and levels are left out. Its PAW file is pslibrary's, regenerated with an added f projector that was set by agreement with VASP.", "The gap in r²SCAN+rVV10 is usually too narrow, but the 4f levels that are left out, above all Pr's and Tb's, can really lie inside a wide gap, and make the real one narrower still."], "structure": {"cell": {"a": 11.438, "c": 13.596}, "sites": [["Tb", "18f", 0.0495, 0.27, 0.2029], ["Y", "3a", 0, 0, 0], ["Y", "3b", 0, 0, 0.5], ["S", "18f", 0.0193, 0.2126, 0.3977], ["S", "18f", 0.0312, 0.1932, 0.8746]], "relaxed_in": "r²SCAN+rVV10", "starting_structure": "a calculated one from the Alexandria database"}, "values": {"electron_mass_mₑ": 1.6, "electron_masses_by_direction_mₑ": {"in the ab plane": 2.5, "along c": 0.92}, "electron_density_of_states_mass_mₑ": 4.2, "effective_density_of_conduction_states_at_300_K_per_cm3": 2.1e+20, "conduction_bottom_at": "near k = (0.27, −0.16, 0.06)", "distance_to_the_next_conduction_band_eV": 0.0, "hole_mass_mₑ": 1.2, "hole_masses_by_direction_mₑ": {"in the ab plane": 1.0, "along c": 2.0}, "hole_density_of_states_mass_mₑ": 1.9, "effective_density_of_valence_states_at_300_K_per_cm3": 6.8e+19, "valence_top_at": "Γ", "distance_to_the_next_valence_band_eV": 0.0}, "ground_state": {"method": "r²SCAN+rVV10", "program": "our DFT code", "energy_above_hull_meV_per_atom": 55, "magnetic_order_without_4f_moments": "none"}, "notes_on_the_results": {"notes": ["The conduction band comes within 0.02 eV of its bottom at Γ too.", "Two bands meet at the valence top, to within 5 meV."]}, "run_times": {"this_property": ["Our DFT code, r²SCAN+rVV10 single point with band energies, 6 runs (20 atoms, 3×3×3 k-mesh): from 5 s (bands at 20 k-points) to 62 s (bands at 160 k-points) on 16 vCPUs, summing to 3.6 min.", "Our DFT code, r²SCAN+rVV10 single point with band energies (20 atoms, 3×3×3 k-mesh, bands at 1 k-point): 5 s on 4 vCPUs (AMD EPYC).", "BoltzTraP2, band interpolation and Boltzmann transport (20 atoms, 10 bands, 525 irreducible k-points): 11 s on 4 vCPUs (AMD EPYC).", "Together these used 58 vCPU-minutes."]}}